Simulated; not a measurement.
{"formula": "AgInSe2", "space_group": "Pna2_1", "property": "Seebeck coefficient against doping and temperature", "of": {"carriers": "holes"}, "method": {"name": "Boltzmann equation at a constant relaxation time, on r²SCAN's bands with spin–orbit coupling and without rVV10", "program": "The DFT code and BoltzTraP2 26.3.1", "known_error": "In our tests on 18 doped crystals with gaps under 1 eV in r²SCAN, it missed 76 measured coefficients by 24 μV/K in the median, and nine in ten by under 100. Our checks add no k-points between the lines that a note describes, so a value can occasionally be off by several times what they show, above all where many bands cross near an edge, as in a supercell."}, "notes": ["The undoped values hang on the gap, and the coefficient above all on the assumption that electrons and holes have the same relaxation time. At 300 K they hold only for a perfect crystal, since a real one's defects can outnumber so few carriers.", "Each mass is that of one parabolic band with as many holes and the same conductivity or Seebeck coefficient. Those are of the holes alone, and count the undoped crystal's own among them.", "The values without an axis are for grains of all orientations side by side.", "While one sign of carrier conducts, the coefficient depends on how the relaxation time changes with energy, and not on its length. The second set of values has scattering in proportion to the density of states, which in doped crystals missed measurements by more, nearly always falling short, and sometimes had the wrong sign.", "Doping only moves the Fermi level in the static crystal's bands, which is crude at 10²¹ per cm³. Phonon drag and polarons are left out, and whether the crystal can be so doped or so heated isn't calculated.", "The remaining notes are on the crystal's structure and ground state.", "r²SCAN+rVV10 puts Cu's and Ag's filled d levels too high, so such a compound's gap is typically 0.6 to 1.1 eV too narrow, and can close."], "caution": "Some of these results are doubtful; see the notes after them.", "structure": {"cell": {"a": 7.324, "b": 8.603, "c": 7.016}, "sites": [["Ag", "4a", 0.092, 0.1224, 0], ["In", "4a", 0.0772, 0.6256, 0.0053], ["Se", "4a", 0.072, 0.626, 0.6342], ["Se", "4a", 0.0867, 0.1253, 0.6249]], "relaxed_in": "r²SCAN+rVV10", "starting_structure": "a calculated one from the Open Quantum Materials Database"}, "values": {"net_doping_per_cm3": [1e+18, 1e+19, 1e+20, 1e+21], "seebeck_coefficient_microvolt_per_K": {"300 K": [465, 276, 131, 56], "600 K": [454, 406, 228, 100], "900 K": [-189, 348, 293, 136]}, "seebeck_coefficient_with_scattering_by_density_of_states_microvolt_per_K": {"300 K": [365, 179, 58, 13], "600 K": [-415, 238, 129, 28], "900 K": [-272, -335, 117, 50]}, "seebeck_coefficient_by_axis_microvolt_per_K": {"a": {"300 K": [437, 248, 109, 48], "600 K": [468, 378, 203, 88], "900 K": [-157, 352, 271, 124]}, "b": {"300 K": [505, 312, 148, 56], "600 K": [440, 426, 242, 98], "900 K": [-209, 336, 299, 132]}, "c": {"300 K": [512, 320, 155, 65], "600 K": [444, 439, 254, 114], "900 K": [-203, 355, 317, 150]}}, "conductivity_over_relaxation_time_1e18_per_ohm_m_s": {"300 K": [0.036, 0.34, 2.6, 19], "600 K": [0.029, 0.25, 2.3, 18], "900 K": [0.22, 0.24, 2.0, 16]}, "conductivity_over_relaxation_time_by_axis_1e18_per_ohm_m_s": {"a": {"300 K": [0.066, 0.6, 3.8, 21], "600 K": [0.041, 0.36, 3.1, 19], "900 K": [0.23, 0.29, 2.4, 17]}, "b": {"300 K": [0.021, 0.21, 2.0, 17], "600 K": [0.022, 0.19, 1.8, 15], "900 K": [0.2, 0.2, 1.6, 13]}, "c": {"300 K": [0.021, 0.21, 2.1, 20], "600 K": [0.025, 0.21, 2.0, 19], "900 K": [0.23, 0.23, 1.9, 17]}}, "undoped_seebeck_coefficient_microvolt_per_K": {"300 K": -664, "600 K": -348, "900 K": -239}, "undoped_seebeck_coefficient_with_scattering_by_density_of_states_microvolt_per_K": {"300 K": -793, "600 K": -379, "900 K": -240}, "undoped_seebeck_coefficient_by_axis_microvolt_per_K": {"a": {"300 K": -538, "600 K": -310, "900 K": -221}, "b": {"300 K": null, "600 K": null, "900 K": -250}, "c": {"300 K": -743, "600 K": -369, "900 K": -248}}, "undoped_conductivity_over_relaxation_time_1e18_per_ohm_m_s": {"300 K": null, "600 K": 0.034, "900 K": 0.3}, "undoped_conductivity_over_relaxation_time_by_axis_1e18_per_ohm_m_s": {"a": {"300 K": 0.00012, "600 K": 0.036, "900 K": 0.3}, "b": {"300 K": null, "600 K": null, "900 K": 0.28}, "c": {"300 K": 0.00011, "600 K": 0.036, "900 K": 0.31}}, "undoped_carriers_of_each_sign_per_cm3": {"300 K": 290000000000000.0, "600 K": 1.1e+17, "900 K": 1.1e+18}, "fermi_level_below_the_valence_band_top_eV": {"300 K": [-0.07, -0.01, 0.07, 0.25], "600 K": [-0.22, -0.1, 0.03, 0.23], "900 K": [-0.36, -0.22, -0.04, 0.2]}, "conductivity_mass_in_electron_masses": {"300 K": [0.79, 0.83, 1.1, 1.5], "600 K": [1.1, 1.1, 1.2, 1.6], "900 K": [1.4, 1.4, 1.4, 1.8]}, "seebeck_mass_in_electron_masses": {"300 K": [0.8, 0.84, 1.1, 1.9], "600 K": [1.2, 1.2, 1.3, 1.8], "900 K": [1.4, 1.5, 1.5, 1.8]}, "highest_power_factor_over_relaxation_time_1e10_W_per_m_K2_s": {"300 K": 6.0, "600 K": 18, "900 K": 29}, "doping_at_that_power_factor_per_cm3": {"300 K": 1e+21, "600 K": 8e+20, "900 K": 9e+20}, "seebeck_coefficient_at_that_power_factor_microvolt_per_K": {"300 K": 56, "600 K": 109, "900 K": 143}, "with_a_coefficient_of_at_least_100_microvolt_per_K": {"highest_power_factor_over_relaxation_time_1e10_W_per_m_K2_s": {"300 K": 4.9}, "doping_at_that_power_factor_per_cm3": {"300 K": 2e+20}, "seebeck_coefficient_at_that_power_factor_microvolt_per_K": {"300 K": 101}}, "gap_of_these_bands_eV": 0.48}, "ground_state": {"method": "r²SCAN+rVV10", "program": "dft", "energy_above_hull_meV_per_atom": 0, "magnetic_order": "none"}, "notes_on_the_results": {"notes": ["The undoped crystal's own electrons and holes change the coefficient by 10 μV/K or more up to 10¹⁸ per cm³ at 600 K and up to 10¹⁹ at 900 K, and the second set's often at heavier doping and lower temperature too. Those values, of which some even have their sign reversed, hang on the gap, and on giving electrons and holes the same relaxation time. r²SCAN usually makes a gap too narrow. HSE06 gives these bands a gap of 0.99 eV.", "The bands have a gap of 0.48 eV, against a gap of 0.53 eV without spin–orbit coupling.", "Within 0.3 eV of their top, the valence bands have maxima at Γ (one valley), at Γ (one valley, 0.07 eV lower) and at Γ (one valley, 0.25 eV lower).", "The sums count the calculated bands' states within 1.2 eV of the band edges, with BoltzTraP2's limit on the Fermi function's argument (fd._FD_XMAX) set to 60. For the second set, our script finds the mean squared velocity at each energy in bins of 0.005 meV, on up to eight randomly shifted k-meshes.", "BoltzTraP2 interpolated the bands from 442 k-points that symmetry leaves distinct, and misses further points near the edges by about 1 meV. The crystal's lattice planes lie up to 8.6 Å apart, so each k-point near a band edge was put on a line of 12 across the zone, at right angles to those planes. As a check, the sums were repeated with lines of half as many, and with a Fourier series that is smoother from one line to the next, each time with other random shifts. That changes the given tables of Seebeck coefficients and conductivities by 5% or less, with a coefficient's size taken as at least 86 μV/K and at most 500. Any that it changes by over 5%, or doesn't give, is null, as is an axis's coefficient wherever its conductivity is. So is any mass or power factor that rests on one, or itself changes by over 10%, or whose best doping isn't settled.", "The highest power factor is sought among the dopings of 10¹⁷ to 10²¹ per cm³ that give the coefficient the carriers' own sign, and leave the Fermi level within 0.5 eV of the gap. At 300 K it is still rising at one of those limits. At 300 K its coefficient is under 100 μV/K in size, so the carriers' own conduction of heat would leave a poor thermoelectric."]}, "run_times": {"this_property": ["r²SCAN single point, 2 runs (16 atoms): 23 s (24 k-points) and 68 s (96 k-points) on 4 vCPUs (AMD EPYC).", "r²SCAN single point with band energies (16 atoms, 54 k-points, bands at 90 k-points): 39 s on 16 vCPUs (AMD EPYC).", "r²SCAN single point with band energies (16 atoms, 54 k-points, bands at 4 k-points): 43 s on 4 vCPUs (AMD EPYC).", "r²SCAN+SOC single point with band energies, 4 runs (16 atoms, 48 k-points): from 27 s (bands at 25 k-points) to 2.3 min (bands at 30 k-points) on 16 vCPUs, summing to 6.6 min.", "r²SCAN+SOC single point with band energies, 3 runs (16 atoms, 48 k-points): from 2.9 min (bands at 112 k-points) to 7.4 min (bands at 113 k-points) on 16 vCPUs (Intel Xeon), summing to 14 min.", "BoltzTraP2, band interpolation and Boltzmann transport, 3 runs (16 atoms, 18 bands): from 18 s (442 irreducible k-points) to 25 s (335 irreducible k-points) on 4 vCPUs (AMD EPYC), summing to 67 s.", "BoltzTraP2, band interpolation and search for valleys (16 atoms, 18 bands, 110 irreducible k-points): 8 s on 4 vCPUs (AMD EPYC).", "Together these used 5.9 vCPU-hours."]}}